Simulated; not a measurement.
{"formula": "BiTeCl", "space_group": "P6_3mc", "property": "dielectric response", "method": {"name": "r²SCAN perturbation theory for the field, and r²SCAN+rVV10 finite displacements for the vibrations, at 0 K", "program": "dft", "known_error": "In our tests of r²SCAN on salts of Pb or Bi, without spin–orbit coupling, the static permittivity was typically 17% from the measured one and up to 68% (12 crystals), and no electronic permittivity under 10 was compared with a measurement."}, "notes": ["r²SCAN can greatly overstate the polar distortion of a salt of Pb or Bi, and the frequencies and the static permittivity may then be well off.", "The indices and the reflectance, at normal incidence, hold well below the gap and above the vibrations, and the polarisability is by Clausius and Mossotti's relation. A single permittivity is a mean over directions, and the single index and the reflectance follow from the mean electronic permittivity. The principal indices are listed lowest first, and the birefringence is their spread.", "Tensors have x along a and y in the plane of a and b, and a Born tensor is that of the atom at its site's listed position, with a row for each direction of the field.", "The listed frequencies are harmonic, at Γ and transverse, with each degenerate set given once. Stability away from Γ wasn't calculated.", "The static permittivity is for a cell that keeps its shape, so it leaves out any part from a piezoelectric strain.", "The remaining notes are on the crystal's structure and ground state.", "Without spin–orbit coupling, the gap in r²SCAN+rVV10 of a compound of Pb, Bi or Po can be far wider than the real one, as it is in PbTe and Bi₂Te₃.", "With spin–orbit coupling a gap in r²SCAN+rVV10 is usually too narrow, so it needn't be nearer the real one than the gap without."], "caution": "Some of these results are doubtful; see the notes after them.", "values": {"static_permittivity": 24.1, "electronic_permittivity": 8.31, "ionic_permittivity": 15.8, "refractive_index": 2.88, "principal_refractive_indices": [2.317, 3.128, 3.128], "birefringence": 0.811, "reflectance_below_the_gap": 0.235, "electronic_polarisability_Å3_per_formula_unit": 16.8, "static_permittivity_tensor": [[32.4, 0, 0], [0, 32.4, 0], [0, 0, 7.43]], "electronic_permittivity_tensor": [[9.78, 0, 0], [0, 9.78, 0], [0, 0, 5.37]], "born_charges_e": [{"site": "Bi", "mean": 3.84, "tensor": [[4.86, 0, 0], [0, 4.86, 0], [0, 0, 1.79]]}, {"site": "Te", "mean": -1.26, "tensor": [[-1.9, 0, 0], [0, -1.9, 0], [0, 0, 0.01]]}, {"site": "Cl", "mean": -2.57, "tensor": [[-2.96, 0, 0], [0, -2.96, 0], [0, 0, -1.8]]}], "infrared_active_frequencies_cm-1": [91, 132, 153, 169], "permittivity_that_each_adds": [14.7, 0.35, 0.36, 0.33], "other_optical_frequencies_cm-1": [19, 36, 103, 130, 151, 196], "highest_polar_longitudinal_frequency_cm-1": 191}, "structure": {"cell": {"a": 4.257, "c": 12.628}, "sites": [["Bi", "2b", "1/3", "2/3", 0], ["Te", "2b", "1/3", "2/3", 0.3619], ["Cl", "2a", 0, 0, 0.1324]], "relaxed_in": "r²SCAN+rVV10", "starting_structure": "a calculated one from the Materials Project"}, "ground_state": {"method": "r²SCAN+rVV10", "program": "dft", "energy_above_hull_meV_per_atom": 0, "magnetic_order": "none"}, "notes_on_the_results": {"notes": ["Of the 15.8 that the ions add to the mean permittivity, 14.7 comes from the vibration at 91 cm⁻¹ (kinetic energy 44% Cl, 37% Bi and 19% Te). The polar vibrations' mean frequency, weighted by what each adds and taken over inverse squares, is 93 cm⁻¹.", "The lowest optical vibration's kinetic energy is 64% Bi and 30% Te, and the highest one's 67% Cl and 24% Bi.", "The lowest frequency is too near zero to tell whether the crystal would distort, since for such a vibration a real one under 20 cm⁻¹ can't be told from an imaginary one.", "Spin–orbit coupling more than halves the gap in r²SCAN+rVV10, so these values, which leave it out, may be far off."]}, "run_times": {"this_property": ["r²SCAN+rVV10 finite-difference Γ-point phonons with their ground state (6 atoms, 147 k-points): 20 s on 16 vCPUs (AMD EPYC).", "r²SCAN DFPT permittivity and Born charges with their ground state (6 atoms, 147 k-points, further k-points of its own for the field's response): 1.9 min on 4 vCPUs (AMD EPYC).", "Together these used 13 vCPU-minutes."]}}